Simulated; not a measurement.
{"formula": "CdThMo3O12", "space_group": "P6_3/m", "property": "electric field gradients and quadrupole couplings", "method": {"name": "r²SCAN", "program": "dft", "known_error": "In our tests on 74 crystals, 83 quadrupole couplings of various elements lay typically 10% from the measured ones, and within 25% four times in five, though small ones can be far off."}, "notes": ["The gradients are for atoms at rest. Vzz is the tensor's principal value of largest size. A coupling is the size of eQVzz/h, for the isotope's tabulated quadrupole moment Q (Stone, IAEA, INDC(NDS)-0833, 2021). A site's number counts its element's sites in the structure's order.", "Spin–orbit coupling is left out, which can move the gradients at and beside Th. In our tests it moved some heavy elements' by next to nothing, and Bi's in Bi₂Se₃ by over half.", "We haven't compared a gradient at Th with measurement, so the known error doesn't cover it.", "The remaining notes are on the crystal's structure and ground state.", "In a wide-gap oxide of Ti, V, Nb, Ta, Mo or W, the gap in r²SCAN is typically 0 to 15% below the measured edge of absorption, by our tests."], "values": {"sites": {"Cd": {"Vzz_1e21_V_per_m2": -5.91, "asymmetry": 0.0}, "Th": {"Vzz_1e21_V_per_m2": -7.04, "asymmetry": 0.0, "isotope": "229Th", "quadrupole_coupling_size_MHz": 529, "highest_NQR_line_MHz": 159}, "Mo": {"Vzz_1e21_V_per_m2": -2.88, "asymmetry": 0.11, "isotope": "95Mo", "quadrupole_coupling_size_MHz": 1.53, "highest_NQR_line_MHz": 0.459}, "O1": {"Vzz_1e21_V_per_m2": 2.54, "asymmetry": 0.29, "Vzz_axis": "at right angles to c (towards a neighbouring Mo)", "isotope": "17O", "quadrupole_coupling_size_MHz": 1.57, "highest_NQR_line_MHz": 0.465}, "O2": {"Vzz_1e21_V_per_m2": -3.51, "asymmetry": 0.74, "Vzz_axis": "at right angles to c", "isotope": "17O", "quadrupole_coupling_size_MHz": 2.17, "highest_NQR_line_MHz": 0.6}, "O3": {"Vzz_1e21_V_per_m2": 2.73, "asymmetry": 0.64, "Vzz_axis": "towards a neighbouring Mo", "isotope": "17O", "quadrupole_coupling_size_MHz": 1.69, "highest_NQR_line_MHz": 0.475}}}, "structure": {"cell": {"a": 9.832, "c": 6.359}, "sites": [["Cd", "2b", 0, 0, 0], ["Th", "2c", "1/3", "2/3", 0.25], ["Mo", "6h", 0.3879, 0.0973, 0.25], ["O", "6h", 0.0487, 0.4887, 0.25], ["O", "6h", 0.1783, 0.0176, 0.25], ["O", "12i", 0.2152, 0.7478, 0.5255]], "relaxed_in": "r²SCAN", "starting_structure": "a measured one from the Crystallography Open Database"}, "ground_state": {"method": "r²SCAN", "program": "dft", "energy_above_hull_meV_per_atom": 0, "magnetic_order": "none"}, "notes_on_the_results": {"notes": ["By Löwdin's projections, O1's p orbital along the axis of Vzz holds 1.52 electrons, and the two across it 1.63 each on average; O2's p orbital along the axis of Vzz holds 1.72 electrons, and the two across it 1.64 each on average; O3's p orbital along the axis of Vzz holds 1.52 electrons, and the two across it 1.64 each on average. These counts move charge from anions to cations, so they compare only between sites with like neighbours, and to about 0.03 electron. In our tests an imbalance of under 0.2 electron followed the gradient poorly."]}, "run_times": {"this_property": ["r²SCAN single point with electric field gradients (34 atoms, 96 k-points): 16 s on 16 vCPUs (AMD EPYC).", "r²SCAN single point (34 atoms, 96 k-points): 18 s on 16 vCPUs (AMD EPYC).", "Together these used 9.1 vCPU-minutes."]}}